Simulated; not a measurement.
{"material": "amorphous Si₅₂Ti₂₅B₁₄Ge₉ oxide", "family": "silicate glasses and oxynitrides", "design": {"base": "Si", "second": "Ge", "second_percent": 9, "third": "B", "third_percent": 14, "fourth": "Ti", "fourth_percent": 25, "nitrogen": 0}, "nominal_atomic_percent": {"B": 4.78, "Ge": 3.07, "O": 65.87, "Si": 17.75, "Ti": 8.53}, "method": "One cell of this glass, which learned potentials quenched from the melt and DFT then relaxed. One cell's values scatter about the glass's. Springs kept the hot anions from pairing. So fast a quench leaves more disorder than a real glass has, and the composition may really crystallise or unmix. VASP then calculated the cells in r²SCAN+rVV10 at one k-point, without spin. A cell counts as relaxed if no force is over 0.15 eV/Å. A learned potential proposes how the ions follow a strain or a field, and directions in which it slides are pinned. That can leave one cell's modulus a fifth too high. The moduli are Voigt's averages, an upper bound. Neighbours are counted within 1.32 times the cation's usual distance to its three nearest anions, and their means are over the cations. The mean bond length averages each kind of bond's median. The formation energy is from the elements' crystals and molecules, whose runs had their own cutoff and k-meshes, with no correction. The electrons' responses are plain r²SCAN's. The spectrum is of independent electrons on a finer mesh, with the empty bands raised by HSE06's shift. Tauc's line is fitted where α is 30,000 to 200,000 per cm, and no gap is given where it ends well below the cells' lowest transitions. The index is at 633 nm, from ε∞ in a finite field, with that spectrum's dispersion.", "check_against_measurements": {"summary": "Against measurements on dense films and bulk glasses of oxides and oxynitrides, this method's mean error, and its root-mean-square error in a change, were: density 1% low and 5% (45 cases); Young's modulus 18% low and 21% (29 cases); index 1% high and 3% (34 cases); dielectric constant κ 3% low and 37% (76 cases); Tauc gap 13% low and 23% (31 cases, and 1 with no value). Over amorphous materials of all sorts, they were 1% high and 2% for 50 bond lengths, and 1% high and 13% for 53 coordination numbers. No formation energy or thermal conductivity was compared.", "properties": {"density": {"bar": "met", "least_change_taken_as_resolved": "12%"}, "Young's modulus": {"bar": "missed, with an error in a change of 21% (23% among films), against a bar of 11% and 64% for predicting no change", "least_change_taken_as_resolved": "26%"}, "refractive index": {"bar": "missed, with an error in a change of 4.1% among films, against a bar of 3.5% and 19% for predicting no change", "least_change_taken_as_resolved": "7%"}, "dielectric constant κ": {"bar": "missed, with an error in a change of 37% (45% among films), against a bar of 15% and 90% for predicting no change", "least_change_taken_as_resolved": "57%"}, "Tauc gap": {"bar": "missed, with an error in a change of 23%, against a bar of 9% and 39% for predicting no change", "least_change_taken_as_resolved": "26%"}, "mean bond length": {"bar": "missed, with an error in a change of 2.7% among films, against a bar of 2% and 22% for predicting no change", "least_change_taken_as_resolved": "4%"}, "mean coordination number": {"bar": "missed, with an error in a change of 13% (15% among films), against a bar of 10% and 69% for predicting no change", "least_change_taken_as_resolved": "17%"}}}, "atoms_in_the_cell": {"B": 6, "Ge": 3, "O": 65, "Si": 17, "Ti": 8}, "density_g_per_cm3": 2.711, "youngs_modulus_gpa": 69.32, "mean_coordination": 4.059, "mean_bond_length_angstrom": 1.663, "formation_energy_ev_per_atom": -2.856, "static_dielectric_constant": 6.227, "refractive_index": 1.677, "tauc_gap_ev": 4.597, "bulk_modulus_gpa": 44.791, "shear_modulus_gpa": 27.905, "electronic_dielectric_constant": 2.742, "hse06_gap_between_levels_at_gamma_ev": 4.727, "failures": [], "structure_from_the_learned_potential": {"cubic_cell_side_angstrom": 11.02, "positions_angstrom": {"B": [[0.31, 5.844, 4.894], [10.701, 1.39, 10.005], [8.859, 4.27, 10.635], [7.753, 2.911, 3.581], [10.148, 4.276, 8.572], [1.584, 6.705, 2.897]], "Ge": [[0.851, 2.211, 7.728], [5.581, 10.429, 4.543], [9.973, 6.599, 0.605]], "O": [[9.478, 5.376, 8.142], [1.422, 10.993, 4.823], [0.231, 6.153, 6.223], [5.418, 9.519, 3.042], [1.694, 3.114, 0.923], [0.885, 1.186, 2.541], [0.118, 10.006, 8.412], [8.793, 5.635, 10.808], [6.338, 5.416, 0.874], [6.929, 7.486, 3.744], [5.712, 5.538, 5.406], [1.94, 5.458, 2.507], [4.06, 4.452, 0.627], [9.671, 8.317, 0.614], [8.728, 10.283, 2.278], [5.193, 9.268, 8.662], [10.271, 9.796, 5.993], [2.87, 10.295, 2.304], [4.13, 7.305, 7.25], [0.479, 6.174, 10.874], [3.005, 6.976, 0.286], [9.604, 1.051, 9.288], [10.641, 1.42, 0.337], [8.535, 10.056, 8.079], [10.454, 3.394, 2.068], [1.415, 8.299, 9.713], [8.374, 4.132, 3.451], [4.419, 4.469, 3.35], [9.805, 3.733, 9.775], [4.999, 6.315, 9.539], [3.023, 5.638, 5.428], [2.477, 2.475, 7.219], [4.694, 0.56, 9.887], [5.087, 9.719, 6.065], [4.852, 7.431, 1.874], [8.709, 6.231, 5.783], [8.202, 1.802, 2.911], [5.014, 2.03, 7.684], [0.871, 1.64, 9.372], [5.672, 2.996, 9.999], [6.643, 2.812, 4.36], [9.861, 0.551, 4.293], [2.407, 6.035, 8.943], [6.646, 7.822, 6.789], [3.341, 8.269, 4.526], [10.765, 4.758, 4.341], [9.791, 7.838, 7.651], [5.642, 2.472, 1.923], [4.159, 4.56, 7.763], [8.177, 10.311, 10.708], [7.152, 8.465, 1.275], [7.296, 10.831, 4.505], [0.074, 3.765, 7.75], [2.768, 10.272, 8.746], [1.016, 6.829, 4.203], [4.484, 0.737, 4.235], [4.273, 3.33, 5.53], [1.771, 8.537, 7.009], [1.743, 7.863, 2.236], [9.921, 6.019, 2.267], [3.89, 9.383, 0.011], [10.993, 1.287, 6.558], [7.064, 0.984, 8.933], [8.018, 3.428, 0.258], [3.068, 2.409, 3.064]], "Si": [[9.873, 4.559, 2.984], [5.62, 1.646, 9.138], [4.318, 4.876, 4.918], [1.803, 6.844, 10.235], [5.274, 8.572, 7.208], [10.942, 0.142, 5.409], [8.329, 0.083, 9.302], [0.416, 2.267, 1.45], [3.948, 3.088, 7.119], [9.809, 6.401, 6.956], [8.491, 0.315, 3.494], [4.131, 10.104, 9.61], [1.552, 9.258, 8.422], [3.933, 6.035, 8.363], [6.168, 8.181, 2.512], [8.468, 9.368, 0.963], [9.911, 9.433, 7.519]], "Ti": [[3.309, 8.68, 1.621], [6.22, 3.608, 0.591], [2.89, 3.989, 1.966], [4.776, 6.127, 0.334], [4.989, 2.511, 3.597], [2.48, 7.445, 5.655], [2.371, 0.617, 3.385], [7.031, 6.728, 5.39]]}}, "structure_relaxed_by_dft": {"cubic_cell_side_angstrom": 11.017, "positions_angstrom": {"B": [[0.315, 5.833, 4.928], [10.676, 1.407, 9.993], [8.832, 4.27, 10.667], [7.752, 2.916, 3.584], [10.112, 4.283, 8.59], [1.545, 6.694, 2.896]], "Ge": [[0.828, 2.218, 7.718], [5.659, 10.458, 4.58], [9.983, 6.582, 0.619]], "O": [[9.47, 5.415, 8.185], [1.473, 11.012, 4.81], [0.216, 6.158, 6.253], [5.581, 9.583, 3.071], [1.69, 3.114, 0.917], [0.979, 1.056, 2.427], [0.104, 10.012, 8.38], [8.762, 5.636, 10.856], [6.322, 5.442, 0.911], [6.898, 7.411, 3.702], [5.686, 5.538, 5.44], [1.939, 5.453, 2.507], [4.06, 4.459, 0.628], [9.685, 8.299, 0.679], [8.685, 10.269, 2.282], [5.194, 9.283, 8.661], [10.28, 9.819, 5.946], [2.997, 10.225, 2.346], [4.139, 7.313, 7.257], [0.45, 6.154, 10.806], [2.965, 6.933, 0.272], [9.581, 1.075, 9.268], [10.609, 1.441, 0.329], [8.52, 10.096, 8.028], [10.506, 3.286, 2.192], [1.412, 8.295, 9.679], [8.392, 4.131, 3.446], [4.402, 4.486, 3.362], [9.769, 3.735, 9.795], [4.995, 6.318, 9.552], [2.994, 5.622, 5.465], [2.456, 2.525, 7.23], [4.658, 0.572, 9.91], [5.078, 9.748, 6.075], [4.807, 7.501, 1.864], [8.692, 6.196, 5.778], [8.172, 1.795, 2.91], [4.999, 2.018, 7.695], [0.858, 1.647, 9.362], [5.65, 3.01, 10.012], [6.638, 2.839, 4.37], [9.929, 0.571, 4.213], [2.409, 6.026, 8.905], [6.648, 7.84, 6.753], [3.395, 8.212, 4.508], [10.785, 4.735, 4.383], [9.749, 7.865, 7.606], [5.627, 2.492, 1.938], [4.196, 4.56, 7.761], [8.219, 10.274, 10.679], [7.136, 8.445, 1.238], [7.375, 10.875, 4.597], [0.007, 3.751, 7.741], [2.755, 10.288, 8.707], [1.012, 6.819, 4.219], [4.534, 0.749, 4.237], [4.263, 3.322, 5.531], [1.767, 8.549, 6.977], [1.661, 7.85, 2.214], [10.018, 5.949, 2.259], [3.826, 9.356, 10.978], [10.999, 1.3, 6.52], [7.032, 0.973, 8.978], [7.99, 3.433, 0.308], [3.069, 2.4, 3.06]], "Si": [[9.914, 4.511, 3.019], [5.596, 1.651, 9.16], [4.296, 4.88, 4.935], [1.784, 6.826, 10.189], [5.278, 8.583, 7.203], [10.973, 0.161, 5.365], [8.321, 0.085, 9.288], [0.442, 2.217, 1.449], [3.945, 3.088, 7.126], [9.779, 6.405, 6.963], [8.513, 0.322, 3.493], [4.108, 10.115, 9.587], [1.541, 9.268, 8.391], [3.946, 6.034, 8.355], [6.165, 8.197, 2.501], [8.462, 9.35, 0.961], [9.892, 9.458, 7.471]], "Ti": [[3.222, 8.636, 1.546], [6.191, 3.624, 0.611], [2.884, 3.988, 1.961], [4.77, 6.143, 0.348], [4.987, 2.523, 3.621], [2.481, 7.442, 5.645], [2.435, 0.585, 3.364], [7.018, 6.715, 5.374]]}}, "run_times": ["melt and quench on the learned potential PET-MAD-S 1.6 (with VASP's single points, to correct its pressure), 6 runs (99 to 102 atoms): 3,708 to 4,432 s each on 4 vCPUs (Intel Xeon).", "r²SCAN+rVV10 relaxation in VASP, 6 runs (99 to 102 atoms): 488 to 2,648 s each on 16 vCPUs (AMD EPYC, Intel Xeon).", "r²SCAN response to a field in VASP, 4 runs (99 to 102 atoms): 1,900 to 2,321 s each on 16 vCPUs (AMD EPYC).", "r²SCAN response to a field in VASP (again, by damped steps, as the Born charges had missed their sum rule), 2 runs (100 to 102 atoms): 1,463 to 2,174 s each on 16 vCPUs (AMD EPYC, Intel Xeon).", "r²SCAN+rVV10 force constants in VASP, 4 runs (99 to 102 atoms): 992 to 2,280 s each on 16 vCPUs (AMD EPYC, Intel Xeon).", "r²SCAN+rVV10 elastic constants in VASP, 6 runs (99 to 102 atoms): 1,369 to 2,882 s each on 16 vCPUs (AMD EPYC, Intel Xeon).", "HSE06 levels in VASP, 4 runs (99 to 102 atoms): 214 to 334 s each on 16 vCPUs (AMD EPYC, Intel Xeon).", "r²SCAN optical spectrum in VASP, 4 runs (99 to 102 atoms): 715 to 989 s each on 16 vCPUs (AMD EPYC)."]}